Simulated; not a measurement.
{"formula": "YbMnO4", "space_group": "I4_1/amd", "property": "plasma frequency and Fermi velocity", "method": {"name": "r²SCAN+U (U = 1.7 eV on Mn)", "program": "The DFT code and BoltzTraP2 26.3.1", "known_error": "In our tests on 28 metals, its plasma frequencies missed the measured ones by 13% in the median and were mostly too high, most of all in the magnets Fe and FeSn, at 1.7 and 2.6 times the measured."}, "notes": ["BoltzTraP2 interpolated the bands from 349 irreducible k-points. The sums over the Fermi surface are at 300 K, without spin–orbit coupling. The plasma frequency is Drude's, unscreened. All electrons are taken to have one mean free path λ, which isn't calculated. Correlations that make electrons heavier are left out.", "These figures depend on the U, and this method can leave a real Mott insulator metallic.", "These are the figures of the magnetic order that is given, and can change much with that order.", "The remaining notes are on the crystal's structure and ground state.", "r²SCAN binds trivalent Yb too weakly, by about 0.6 eV for each Yb atom beyond its usual error, and divalent YbCl₂ by 0.4, in our tests against measurement. It also puts Yb's filled 4f levels too high, which narrows the gap of a compound of divalent Yb or closes it.", "r²SCAN+U can choose the wrong magnetic order, or give one to a crystal that really has none."], "caution": "Some of these results are doubtful; see the notes after them.", "structure": {"origin_choice": 2, "cell": {"a": 7.02, "c": 6.159}, "sites": [["Yb", "4a", 0, 0.75, 0.125], ["Mn", "4b", 0, 0.25, 0.375], ["O", "16h", 0, 0.0663, 0.1992]], "relaxed_in": "r²SCAN+U (U = 1.7 eV on Mn)", "starting_structure": "a guess, made by putting other elements into another crystal's structure, and relaxing or resizing it with learned potentials"}, "values": {"plasma_frequency_eV": 0.34, "rms_fermi_velocity_1e5_m_per_s": 0.57, "resistivity_times_mean_free_path_1e-16_ohm_m2": 279, "lowest_plasma_frequency_eV": 0.26, "highest_plasma_frequency_eV": 0.46, "resistivity_times_mean_free_path_along_best_axis_1e-16_ohm_m2": 154, "resistivity_times_mean_free_path_along_worst_axis_1e-16_ohm_m2": 466, "spin_polarisation_of_current_percent": 100}, "ground_state": {"method": "r²SCAN+U", "program": "dft", "energy_above_hull_meV_per_atom": 182, "magnetic_order": "ferrimagnetic", "kind_of_order_is_decided_in_this_method": false}, "notes_on_the_results": {"notes": ["The plasma frequency is 0.26 eV in the ab plane and 0.46 along c, with a root mean square of 0.34.", "The resistivity times λ is 466 × 10⁻¹⁶ Ω m² in the ab plane and 154 along c, with a harmonic mean of 279.", "The mean plasma frequency is 0.34 eV for the majority spin and 0.00 eV for the minority spin, which add in squares. In these sums the two spins have 0.17 and 0.00 states per eV and atom. With one relaxation time, the current's spin polarisation is 100%, in favour of the majority spin.", "In this method it has few carriers, whose number rests on a slight overlap of the bands, so these figures are only rough.", "The remaining notes are on the crystal's structure and ground state.", "The magnetic order is undecided, since the lowest states are too close to rank with confidence.", "The crystal comes out as a metal with its U, which suits insulators: a U favours moments, and an order of charges or orbitals that would open a gap can be missed.", "Spin–orbit coupling takes the ground state's density of states at the Fermi level from 0.26 to 1.51 per eV per atom. So large a change may come from a sharp peak, and is then unreliable."]}, "run_times": {"this_property": ["r²SCAN+U single point with band energies, 5 runs (12 atoms, 576 k-points, spin-polarised): from 47 s (bands at 320 k-points) to 1.9 min (bands at 349 k-points) on 16 vCPUs, summing to 7.0 min.", "BoltzTraP2, band interpolation and Boltzmann transport, 3 runs (12 atoms, 6 bands): from 4 s (349 irreducible k-points) to 5 s (126 irreducible k-points) on 4 vCPUs (AMD EPYC), summing to 14 s.", "Together these used 1.9 vCPU-hours."]}}